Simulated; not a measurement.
{"formula": "La2RuRh4B4", "space_group": "Fmmm", "property": "Bader charges", "method": {"name": "r²SCAN, with Bader's analysis of the density", "program": "our DFT code", "known_error": "In our tests on over 100 crystals, our DFT code's and VASP's mean charges of an element differed by 0.01 e in the median, and by about 0.3 e at most, in perchlorates, where our DFT code's match a calculation with all the electrons."}, "notes": ["Sites are numbered by element in the order of the structure's list, and are given only where an element's atoms differ by 0.05 e or more.", "A Bader charge is not an oxidation state: in a salt it's usually smaller, and in an alloy it also counts how the atoms share the space.", "Our own script averages the atoms' charges, and gives any maximum of the density on a bond between two like atoms of a non-metal or metalloid to those atoms.", "Electrons between the atoms, as in an electride, count as an atom's unless the density has a maximum there."], "values": {"mean_charges_e": {"La": 1.55, "Ru": -0.46, "Rh": -0.46, "B": -0.2}, "charges_of_unlike_sites_e": {"Rh1": -0.39, "Rh2": -0.53}, "mean_basin_volumes_Å3": {"La": 19.6, "Ru": 17.4, "Rh": 16.0, "B": 8.9}}, "structure": {"cell": {"a": 5.494, "b": 10.084, "c": 11.296}, "sites": [["La", "8i", 0, 0, 0.3577], ["Ru", "4a", 0, 0, 0], ["Rh", "8e", 0.25, 0.25, 0], ["Rh", "8f", 0.25, 0.25, 0.25], ["B", "16m", 0, 0.1608, 0.1286]], "relaxed_in": "r²SCAN", "starting_structure": "a calculated one, made by putting other elements into a structure from the Materials Project or the Crystallography Open Database and relaxing it with the learned potential PET-OMat"}, "ground_state": {"method": "r²SCAN", "program": "our DFT code", "energy_above_hull_meV_per_atom": 0, "magnetic_order": "none"}, "run_times": {"this_property": ["Our DFT code, r²SCAN single point with Bader charges (11 atoms, 640 k-points): 51 s on 4 vCPUs (AMD EPYC)."]}}